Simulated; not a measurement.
{"property": "capture of carriers at a defect's level", "host": "4H-SiC", "formula": "SiC", "space_group": "P6_3mc", "defect": "Ti on a site of Si next to an interstitial C", "symbol": "Ti_Si–C_i", "level": "(0/-1)", "lies_on": "the quasi-cubic site of Si", "series": ["Capture at the levels of Ti_Si–C_i in 4H-SiC", "Capture at the (0/-1) level of Ti_Si in 4H-SiC, alone and with a neighbouring defect", "Capture at the (0/-1) level of C_i in 4H-SiC, alone and with a neighbouring defect"], "method": "Every value is calculated by DFT, and not measured, in our plane-wave PAW DFT code. Each is under its method's name: the screened hybrid HSE06; DD-r²SCAN, which is r²SCAN with a share of 1/ε∞ = 0.151 of unscreened exact exchange; the middle-range hybrid HISS; or plain r²SCAN, whose gap is too narrow. The cell has 160 sites, on r²SCAN's lattice, with a shifted 2×2×2 k-mesh and smooth cutoffs centred on 390 eV (HSE06, DD-r²SCAN, HISS and r²SCAN). Each charge's start came from a search of many sites, shapes and spins in r²SCAN and HSE06, on an earlier build. HSE06 relaxed those starts. To find two states that a downhill path joins, one charge's structure is then given the other charge and relaxed. Each method relaxed both states at those spins, and followed each along the line through the minima, with closed shells kept unpolarised. Lower electronic states were searched for at both minima's structures, and not at the other points. The points take a looser SCF tolerance than the default, which moved a test's energy by under 0.2 meV. Where the carrier leaves its orbital on the defect, the difference of the two curves is extended as a straight line. Levels have Kumagai and Oba's correction (Phys. Rev. B 89, 195205), and count from that method's own band edges. The ions beyond the cell are added, as a second vibration that a point charge displaces, to the relaxation energies, Huang–Rhys factors, light, barriers and cross-sections. Cross-sections follow Alkauskas, Yan and Van de Walle (Phys. Rev. B 90, 075202), on each method's anharmonic curves. All take HSE06's electron–phonon coupling with the bands within 26 meV of the edge, uncorrected for the cell's charge, and a point charge's Sommerfeld factor at HSE06's harmonic mean mass. That analysis is by our own code. There is no spin–orbit coupling, dispersion term, vibrational entropy or narrowing of the gap by vibrations.", "lab_check": {"result": "This kind missed most of the marks that were set before it was compared with measurements. Only its levels passed. The figures are HSE06's, mostly for Si, Ge and GaN, and no gate oxide or silicon nitride was checked.", "levels": "Passed in HSE06 and DD-r²SCAN, and missed in the other two. 55 of 57 were found, and missed by 0.13 eV on average (10% of the gap), and by up to 0.67. DD-r²SCAN's missed by 0.13, HISS's by 0.18 and r²SCAN's by 0.28. Differences within a host missed by 0.14 eV, which is 90% of their mean size, though those over 0.2 eV had the right sign in 93% of pairs. The only three in oxides (Ga₂O₃ and ZnO) were all about 0.4 eV too shallow (34 to 71% of their depth). HSE06's gaps of GaN and AlN are 8% too narrow, and the other hybrids' 5 to 16% too wide. Oxides' gaps may be further off.", "relaxation_energies": "Missed. 20 were too large by 0.17 eV on average (53% of the measured mean), as an offset and not a factor, and the other hybrids' were larger still. In GaN about 0.07 eV of that comes from how the measured ones are defined. Changes within a host were good to 28%, and those over 0.1 eV had the right sign in 96% of pairs. Ten phonon energies were 37% too low, largely as they leave out the ions beyond the cell.", "light": "Missed. All 16 energies were too low, by 0.45 eV on average (17%; DD-r²SCAN's missed by 12% and HISS's by 11%) and by up to 1.3 in ZnO, though changes over 0.2 eV within a host all had the right sign. Ten widths in GaN were within 11% on average, but their order was unreliable.", "cross_sections": "Missed badly. 30 of 44 got a value. The 16 that release under three times their relaxation energy were off by a median factor of 10, and by up to 10⁵. The other 14 were off by a median factor of about 6,000, and by up to 10¹⁰ or more, nearly all too low, as were all 7 at attractive centres.", "barriers": "Missed. The cross-sections' own had a value for only 11, which missed by 0.02 eV on average, or as much as their size. Of the 16 classical barriers on the curves, 8 were under 0.1 eV, and the rest were 0.12 to 2.3 eV. So a high barrier or a small cross-section here doesn't show that the real capture is slow."}, "known_error": "A random sample, of 69 levels of 25 defects, was repeated in HSE06 in a cell about twice as large, at one k-point. In gaps over 2 eV the levels moved by 0.3% of the gap on average, the relaxation energies by 1.5% of their mean and the barriers by 5% of theirs. In narrower gaps those were 1.3%, 7% and 27%, the last mostly in a few cases. Cross-sections typically moved under twofold, but at worst by over 10⁵ (in Ge). By the later, fuller set of those repeats, about one in nine distances between the minima, and one in seven Huang–Rhys factors, moved by 10% or more. Searching 26 crossings in all coordinates changed their barriers by about 20% of their mean, and lowered 5 by over 0.1 eV. In a small cell, VASP's HSE06 repeated 172 sums of the two relaxation energies to 0.3% of their mean in the wider gaps, and to 0.5% in the narrower. In one more it ended in another electronic state, and was 55% higher. A barrier that rests on an extended curve is rough. Searching 61 defects again, with three times the random moves, found a lower state at 7 of their 183 stable charges (4%).", "definitions": "Q is the mass-weighted distance along the straight line from the higher charge's minimum (x = 0) to the lower's (x = 1). A charge's relaxation energy is its energy at the other's structure above its own minimum. Its phonon energy is from the cell's curvature along Q about that minimum, and its Huang–Rhys factor counts the phonons in its relaxation. A barrier on the curves is the least classical energy at which the two states meet, with the carrier at its band's edge. Tunnelling or a crossing off the line can make a real activation energy far lower, and a repulsive centre's field adds to it. Marcus's is (released − λ)²/4λ, for the mean relaxation energy λ, where the two are within twofold. A capture is inverted if it releases more than the final charge's relaxation energy. Light's energies are vertical ones, between the level and that band's edge. They're given where they lie in the gap and both charges keep the carrier on the defect, and don't show that it glows. A width is at half height, for a Gaussian. It takes one vibration along the line for all those in the cell, and so is narrower than they would give wherever soft and stiff ones both take part. A cross-section is for direct capture by many phonons alone, into one final structure, and is the coefficient over √(3kT/m), with the density-of-states mass. It leaves out capture through excited or hydrogen-like states, other vibrations, Auger capture and light, so a real one can be far larger. The carrier is taken to be in its band, though many oxides trap holes by themselves. A host's atom between the sites, with an empty site beside it, has sometimes just swung aside by about 1 Å, with its bonds whole. A small v is a vacancy.", "band_gap_eV": {"HSE06": 3.14, "DD-r²SCAN": 3.5, "HISS": 3.68, "r²SCAN": 2.61}, "level_above_valence_band_eV": {"HSE06": 2.25, "DD-r²SCAN": 2.33, "HISS": 2.51, "r²SCAN": 1.83}, "distance_between_the_minima_u½Å": {"HSE06": 0.88, "DD-r²SCAN": 0.87, "HISS": 0.88, "r²SCAN": 0.86}, "longest_move_of_an_atom_Å": {"HSE06": 0.1, "DD-r²SCAN": 0.09, "HISS": 0.09, "r²SCAN": 0.09}, "part_of_each_relaxation_energy_from_ions_beyond_the_cell_eV": 0.09, "states": [{"charge": 0, "net_spin_μB": 0, "structure_in_HSE06": "One Ti lies on a 4-fold site of Si, with 6 C at 2.00 to 2.81 Å. One C lies 0.87 Å from a 4-fold site of C, with 1 C at 1.34 Å, 1 Si at 1.74 Å and 1 Ti at 2.00 Å. Those two atoms are 2.00 Å apart. Of the host's other atoms, these have drawn apart: Si–C from 1.89 to 2.84 Å.", "relaxation_energy_eV": {"HSE06": 0.45, "DD-r²SCAN": 0.45, "HISS": 0.5, "r²SCAN": 0.4}, "phonon_energy_meV": {"HSE06": 61, "DD-r²SCAN": 62, "HISS": 65, "r²SCAN": 59}, "Huang_Rhys_factor": {"HSE06": 6.6, "DD-r²SCAN": 6.6, "HISS": 7.0, "r²SCAN": 6.1}}, {"charge": -1, "net_spin_μB": 1, "structure_in_HSE06": "One Ti lies on a 4-fold site of Si, with 5 C at 1.91 to 2.09 Å. One C lies 0.87 Å from a 4-fold site of C, with 1 C at 1.38 Å, 1 Si at 1.71 Å and 1 Ti at 1.91 Å. Those two atoms are 1.91 Å apart. Of the host's other atoms, these have drawn apart: Si–C from 1.89 to 2.83 Å.", "relaxation_energy_eV": {"HSE06": 0.42, "DD-r²SCAN": 0.43, "HISS": 0.48, "r²SCAN": 0.39}, "phonon_energy_meV": {"HSE06": 62, "DD-r²SCAN": 63, "HISS": 67, "r²SCAN": 60}, "Huang_Rhys_factor": {"HSE06": 6.1, "DD-r²SCAN": 6.2, "HISS": 6.5, "r²SCAN": 5.7}}], "electron_capture": {"reaction": "Ti_Si–C_i(0) + e⁻ → Ti_Si–C_i(-1)", "centre": "neutral", "energy_released_eV": {"HSE06": 0.89, "DD-r²SCAN": 1.17, "HISS": 1.17, "r²SCAN": 0.77}, "Marcus's_barrier_eV": {"HSE06": 0.12, "DD-r²SCAN": 0.3, "HISS": 0.24, "r²SCAN": 0.09}, "emitted_light_eV": {"HSE06": 0.46, "DD-r²SCAN": 0.74, "HISS": 0.69, "r²SCAN": 0.39}, "its_width_at_0_K_eV": {"DD-r²SCAN": 0.41, "HISS": 0.44}, "absorbed_light_that_frees_the_carrier_eV": {"HSE06": 1.33, "DD-r²SCAN": 1.62, "HISS": 1.67, "r²SCAN": 1.18}, "direct_multiphonon_cross_section_at_300_K_cm²": {"HSE06": 5.1e-17, "DD-r²SCAN": 2.9e-18, "HISS": 6.9e-18, "r²SCAN": 8.5e-17}, "its_range_among_the_hybrids_in_decades": 1.2, "in_HSE06": {"coupling_eV_per_u½Å": 0.018, "coupling_taken_at": "Ti_Si–C_i(-1)", "Sommerfeld_factor_at_300_K": 1.0, "coefficient_at_300_K_cm³_per_s": 1e-09, "cross_section_cm²": {"150 K": 5.8e-17, "450 K": 5.6e-17}, "its_activation_energy_near_300_K_eV": 0.0}}, "hole_capture": {"reaction": "Ti_Si–C_i(-1) + h⁺ → Ti_Si–C_i(0)", "centre": "attractive", "energy_released_eV": {"HSE06": 2.25, "DD-r²SCAN": 2.33, "HISS": 2.51, "r²SCAN": 1.83}, "Marcus's_barrier_eV": {"HSE06": 1.91, "DD-r²SCAN": 2.02, "HISS": 2.11, "r²SCAN": 1.31}, "emitted_light_eV": {"HSE06": 1.81, "DD-r²SCAN": 1.88, "HISS": 2.01, "r²SCAN": 1.43}, "its_width_at_0_K_eV": {"HSE06": 0.43, "DD-r²SCAN": 0.44, "HISS": 0.46, "r²SCAN": 0.41}, "absorbed_light_that_frees_the_carrier_eV": {"HSE06": 2.68, "DD-r²SCAN": 2.77, "HISS": 2.99, "r²SCAN": 2.22}, "doubts_on_the_cross_section": "In HSE06 the capture releases over three times its relaxation energy, where one vibration gives far too little, and other routes usually take over. An attractive centre often captures much faster through its hydrogen-like states.", "direct_multiphonon_cross_section_at_300_K_cm²": {"HSE06": 8.5e-24, "DD-r²SCAN": 2.7e-24, "HISS": 1.2e-24, "r²SCAN": 2.7e-21}, "its_range_among_the_hybrids_in_decades": 0.9, "in_HSE06": {"coupling_eV_per_u½Å": 0.016, "coupling_taken_at": "Ti_Si–C_i(0)", "Sommerfeld_factor_at_300_K": 13.0, "coefficient_at_300_K_cm³_per_s": 7.8e-17, "cross_section_cm²": {"150 K": 6.2e-24, "450 K": 2.9e-23}, "its_activation_energy_near_300_K_eV": 0.05}}, "agreement_between_methods": {"the_level_lies": {"in the gap's upper half": "HSE06, DD-r²SCAN, HISS and r²SCAN"}, "the_lower_barrier_on_the_curves_is": {"the electron's": "HSE06, DD-r²SCAN, HISS and r²SCAN"}, "the_electron's_capture_is": {"inverted": "HSE06, DD-r²SCAN, HISS and r²SCAN"}, "the_hole's_capture_is": {"inverted": "HSE06, DD-r²SCAN, HISS and r²SCAN"}, "range_of_λ_among_the_hybrids_as_percent_of_its_mean": 12}, "atoms_in_HSE06": {"orbital_that_takes_the_carrier": "By Löwdin's projections at x = 0.5 and one k-point, which can make like atoms differ, it has 43% on C1 (mostly p), 15% on Ti1 (mostly d), 8% on C2 (mostly p), 5% on Si3 (mostly p) and 5% on Si2 (mostly p), and 5% on the half of the atoms that is furthest from the defect.", "bonds_and_near_distances_that_change_most_Å_from_0_to_-1": ["C6–Ti1 2.807 → 2.920", "C1–Ti1 1.997 → 1.909", "Si2–C2 1.866 → 1.806", "Si3–C2 1.865 → 1.806", "C1–C2 1.336 → 1.382", "C5–Ti1 2.053 → 2.085"], "columns": "atom | place at x = 0, in Å from the defect's middle | move to x = 1, in Å | moments at x = 0 and 1, in μB | Bader charges likewise", "nearest_atoms": ["C1 | 0.35 0.20 0.91 | 0.00 0.00 0.01 | 0.00 0.37 | -1.05 -1.25", "Ti1 | -0.35 -0.20 -0.91 | 0.02 0.01 0.09 | 0.00 0.15 | 1.81 1.79", "C2 | -0.80 -0.46 1.08 | -0.03 -0.02 0.09 | 0.00 0.09 | -1.55 -1.78", "Si1 | 1.54 0.89 1.98 | -0.01 0.00 -0.03 | 0.00 0.04 | 2.88 2.88", "C3 | -0.35 1.77 -1.32 | 0.00 0.01 -0.02 | 0.00 0.01 | -2.67 -2.70", "C4 | 1.36 -1.18 -1.32 | 0.01 0.00 -0.02 | 0.00 0.01 | -2.66 -2.70", "C5 | -2.09 -1.20 -1.36 | 0.01 0.01 0.01 | 0.00 0.00 | -2.72 -2.75", "Si2 | -0.43 -2.10 1.89 | -0.02 0.01 -0.01 | 0.00 0.05 | 2.86 2.87", "C6 | -0.35 -0.20 -3.72 | 0.00 0.00 -0.02 | 0.00 0.00 | -2.83 -2.84", "C7 | -1.95 -2.94 1.24 | -0.02 -0.03 0.01 | 0.00 0.01 | -2.85 -2.87"]}, "curves_in_HSE06": {"columns": "x | Q in u½Å | the cell's energy in eV above its own minimum, of Ti_Si–C_i(0) | of Ti_Si–C_i(-1). Brackets mark a point that the curve leaves out, as one charge's electrons are changing their state there or before it, and a dash one that wasn't obtained.", "points": ["-2.95 | -2.60 | 2.577 | –", "-1.35 | -1.19 | 0.587 | 1.662", "-0.63 | -0.56 | 0.134 | 0.853", "0.00 | 0.00 | 0.000 | 0.334", "0.25 | 0.22 | 0.022 | 0.191", "0.50 | 0.44 | 0.087 | 0.086", "0.75 | 0.66 | 0.199 | 0.022", "1.00 | 0.88 | 0.356 | 0.000", "1.63 | 1.44 | 0.973 | 0.148", "2.27 | 2.00 | 1.914 | 0.612", "2.90 | 2.56 | 3.177 | 1.411", "3.55 | 3.13 | 4.808 | 2.610"]}, "host_crystal": {"primitive_cell_Å": ["3.0779 0.0000 0.0000", "-1.5390 2.6655 0.0000", "0.0000 0.0000 10.0772"], "supercell_matrix": [[0, 4, 0], [2, -1, -1], [-5, -2, 0]], "nearest_image_Å": 12.3, "means_over_directions_in_r²SCAN": {"optical_permittivity": 6.64, "static_permittivity": 10.0, "mean_longitudinal_optical_phonon_meV": 121}, "masses_of_one_band_and_valley_in_HSE06": {"electron": {"density_of_states": 0.35, "harmonic_mean": 0.34}, "hole": {"density_of_states": 1.6, "harmonic_mean": 0.68}}}, "run_times": ["HSE06 relaxation and search for lower electronic states in our DFT code, 3 runs (161 atoms): 22 to 25 s each on one H100.", "HSE06 in our DFT code: both charges' relaxations, the points of both curves, and the searches for lower electronic states (161 atoms): 156 s on one H100.", "HSE06 relaxation of the perfect supercell, and band edges in the primitive cell, in our DFT code (160 atoms): 12 s on one H200.", "HSE06 electron–phonon couplings with the band edges in our DFT code (161 atoms): 89 s on one H100.", "DD-r²SCAN in our DFT code: both charges' relaxations, the points of both curves, and the searches for lower electronic states (161 atoms): 230 s on one H100.", "DD-r²SCAN relaxation of the perfect supercell, and band edges in the primitive cell, in our DFT code (160 atoms): 15 s on one H100.", "HISS in our DFT code: both charges' relaxations, the points of both curves, and the searches for lower electronic states (161 atoms): 217 s on one H100.", "HISS relaxation of the perfect supercell, and band edges in the primitive cell, in our DFT code (160 atoms): 33 s on one H200.", "r²SCAN in our DFT code: both charges' relaxations, the points of both curves, and the searches for lower electronic states (161 atoms): 1,051 s on 32 vCPUs (AMD EPYC 9755).", "r²SCAN relaxation of the perfect supercell, and band edges in the primitive cell, in our DFT code (160 atoms): 17 s on 32 vCPUs (AMD EPYC)."]}